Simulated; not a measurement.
{"formula": "CoInPaS3", "space_group": "Cmcm", "property": "relaxed structure and formation energy", "method": {"name": "r²SCAN", "program": "dft", "known_error": "On compounds of Pa to Cm in our tests, with or without rVV10, it missed over 50 measured formation enthalpies by 0.07 to 0.08 eV per atom and 147 volumes by 2.2% on average. Its competing phases and elements may have used any of our builds. Put on one zero, their energies agreed within 0.13 meV per atom in nine of ten, but about one magnetic run in fifty ended in another state."}, "notes": ["A learned potential took the relaxation's first steps, and DFT finished it. No distortion of lower symmetry was looked for, except any that an order of spins or orbitals brings, so the crystal may be unstable against one.", "The values with spin–orbit coupling rest on a further run, with no atom moved and the spins started along c. All the others leave it out. With Pa to Cm we haven't tested the coupling's effect on the formation energy against measurement, and it can differ much between functionals and between programs.", "The hull is built from a list of measured and predicted phases of these elements, in the same method. Most of those were relaxed by a learned potential and then loosely by DFT, which in a few left the potential's cell as it was.", "In our tests the cohesive energies of 22 transition metals missed by 0.4 eV per atom on average, and a compound carries its elements' errors in proportion.", "In our tests the cohesive energies of Th to Cm missed by up to 1 eV per atom.", "A label such as S1 counts that element's sites, in the structure's order.", "Our list of phases has no other structure of this formula, so none was compared.", "Few compounds of Pa have been made, so a missing competing phase is likelier than usual.", "A partly filled 5f shell has several states in r²SCAN, and a calculation can end in one that is up to 0.1 eV per atom above the lowest, with another gap and another ranking of the magnetic orders. In our tests, r²SCAN's volumes for metals with moments on uranium, plutonium or americium ran from 6% too small to 15% too large.", "Protactinium has no stable isotope, so this crystal is radioactive.", "Without a U, r²SCAN can turn an insulating sulfide or selenide with moments into a metal, as r²SCAN did GaV₄S₈ in our tests, though most such metals had no gap in HSE06 either.", "r²SCAN can give a metal moments that are too large, or that the real one lacks, and can choose the wrong order.", "r²SCAN puts the magnetic metals Cr, Fe and Co too low in energy beside many of their compounds, so this crystal's energy above the hull may be too high."], "caution": "Some of these results are doubtful; see the notes after them.", "structure": {"cell": {"a": 3.755, "b": 14.629, "c": 10.053}, "sites": [["Co", "4c", 0, 0.4675, 0.25], ["In", "4c", 0, 0.7521, 0.25], ["Pa", "4a", 0, 0, 0], ["S", "4c", 0, 0.0639, 0.25], ["S", "8f", 0, 0.374, 0.0687]], "relaxed_in": "r²SCAN", "before_relaxation": {"source": "a calculated one from the Alexandria database", "space_group": "Cmcm", "cell": {"a": 3.743, "b": 14.589, "c": 10.058}, "sites": [["Co", "4c", 0, 0.4697, 0.25], ["In", "4c", 0, 0.7523, 0.25], ["Pa", "4a", 0, 0, 0], ["S", "4c", 0, 0.0628, 0.25], ["S", "8f", 0, 0.3751, 0.0702]]}}, "values": {"formation_energy_eV_per_atom": -1.118, "energy_above_hull_meV_per_atom": 77, "cohesive_energy_eV_per_atom": 4.85, "band_gap_eV": 0.0, "states_at_fermi_level_per_eV_per_atom": 0.22, "unenhanced_sommerfeld_coefficient_mJ_per_K2_per_mol_of_atoms": 0.51, "density_g_per_cm3": 6.03, "volume_Å3_per_atom": 23.01, "magnetic_order": "ferrimagnetic", "kind_of_order_is_decided_in_this_method": false, "net_moment_μB_per_formula_unit": 1.0, "formation_energy_with_spin_orbit_eV_per_atom": -1.121, "band_gap_with_spin_orbit_eV": 0.0, "states_at_fermi_level_with_spin_orbit_per_eV_per_atom": 0.23, "dimensions_of_bonding": 3, "is_polar": false, "nearest_neighbours_Å": {"Co–S": 2.28, "Pa–S": 2.68, "In–S": 3.17}, "neighbours": {"Co": "4 S (2 at 2.28 and 2 at 2.35 Å) and 4 Pa at 3.17 Å [CoS₄ tetrahedron]", "In": "8 S (4 at 3.17, 2 at 3.33 and 2 at 3.70 Å) and 2 Co at 3.67 Å", "Pa": "6 S (2 at 2.68 and 4 at 2.72 Å), 4 Co at 3.17 Å and 2 Pa at 3.75 Å [PaS₆ octahedron]", "S1": "2 Co at 2.35 Å (106° apart), 2 Pa at 2.68 Å and 2 In at 3.33 Å", "S2": "1 Co at 2.28 Å, 2 Pa at 2.72 Å and 3 In (2 at 3.17 and 1 at 3.70 Å)"}, "shortest_distances_of_other_pairs_Å": {"Co–Co": 3.75, "In–In": 3.75}, "lowest_mixture_of_other_formulas": [{"formula": "CoPa8S17", "space_group": "C2/m", "share_of_atoms": 0.542, "formation_energy_eV_per_atom": -1.825, "structure_is_by_analogy": true}, {"formula": "InS", "space_group": "P6_3/mmc", "share_of_atoms": 0.292, "formation_energy_eV_per_atom": -0.707, "structure_is_by_analogy": true}, {"formula": "Co", "share_of_atoms": 0.139}, {"formula": "CoIn3", "space_group": "P4_2/mnm", "share_of_atoms": 0.028, "formation_energy_eV_per_atom": -0.011, "structure_is_from": "the Materials Project"}], "energy_above_that_mixture_meV_per_atom": 77}, "notes_on_the_results": {"notes": ["The states at the Fermi level are averaged over about 0.1 eV. Its bands overlap so little that this average may be what gives it most of them, so they and the Sommerfeld coefficient are only rough.", "Through its 4 S, Co shares edges with 3 In and 4 Pa, and corners with 2 Co (Co–S–Co 106°) and 4 In. Through its 8 S, In shares faces with 2 In, edges with 3 Co, 4 In and 6 Pa, and corners with 4 Co and 4 Pa. Through its 6 S, Pa shares edges with 4 Co, 6 In and 2 Pa, and corners with 4 In and 2 Pa (Pa–S–Pa 139°).", "The formation energy is relative to ferromagnetic fcc Co (lower in r²SCAN than its usual form), tetragonal In, tetragonal Pa and orthorhombic S₈.", "The InS in the mixture lies 5 meV per atom below a measured form, which is in space group Pnnm (COD 1540925).", "The moments on protactinium are the spins alone, without the orbital moment, which opposes the spin and is usually as large or larger. The real moments on protactinium, and their order, may be quite different, and in many such metals they vanish.", "The magnetic order is undecided, since the lowest states are too close to rank with confidence.", "It has no gap, as the valence and conduction bands overlap, by at least 0.18 eV. DFT can miss strong correlation in the 5f bands of protactinium, so the real states at the Fermi level may be quite different.", "With spin–orbit coupling it has no gap, as the valence and conduction bands, of both spins together, overlap by at least 0.16 eV. Without it there is none, as they overlap by at least 0.18 eV. The two overlaps come from different k-points, so a change in them needn't all be the coupling's."]}, "run_times": {"relaxation_and_ground_state": ["The learned potential PET-OMat, first guess at the structure, which DFT may not use (12 atoms): 9 s on 4 vCPUs (AMD EPYC).", "r²SCAN single point, 2 runs (12 atoms, spin-polarised): 55 s (48 k-points) and 2.7 min (120 k-points, light settings) on 4 vCPUs (Intel Xeon).", "r²SCAN single point (12 atoms, 144 k-points, spin-polarised, light settings): 31 s on 16 vCPUs (Intel Xeon).", "r²SCAN relaxation, 3 runs (spin-polarised): from 14 s (12 atoms, 432 k-points, 2 steps) to 46 s (24 atoms, 216 k-points, 2 steps) on 16 vCPUs, summing to 90 s.", "r²SCAN single point, 5 runs (12 atoms, light settings): from 18 s (120 k-points) to 64 s (120 k-points, spin-polarised) on 4 vCPUs (Intel Xeon), summing to 3.9 min.", "r²SCAN single point, 13 runs (spin-polarised, light settings): from 5 s (12 atoms, 180 k-points) to 91 s (48 atoms, 40 k-points) on 16 vCPUs, summing to 8.4 min.", "r²SCAN single point with band energies, 4 runs (12 atoms, 432 k-points, spin-polarised): from 28 s (bands at 17 k-points) to 58 s (bands at 181 k-points) on 16 vCPUs (Intel Xeon), summing to 2.5 min.", "r²SCAN single point with density of states (12 atoms, 80 k-points, 640-point k-mesh for the density of states, spin-polarised): 17 s on 16 vCPUs (Intel Xeon).", "r²SCAN+SOC single point with density of states (12 atoms, 80 k-points, 640-point k-mesh for the density of states): 93 s on 16 vCPUs (Intel Xeon).", "r²SCAN+SOC single point with band energies (12 atoms, 80 k-points, bands at 18 k-points): 17 s on 16 vCPUs (AMD EPYC).", "Together these used 4.5 vCPU-hours."]}}